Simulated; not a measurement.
{"formula": "Cs2SnBr6", "space_group": "Fm-3m", "property": "refractive index and optical absorption", "method": {"name": "r²SCAN+rVV10 by independent particles, moved to HSE06's gap, without excitons, local fields, phonons or spin–orbit coupling", "program": "dft", "known_error": "In our tests on 54 crystals with direct gaps over 1.2 eV, it missed the refractive index measured below the gap by 3% on average, while Abbe numbers were about a quarter too high, and absorption near the edge was often only half the measured."}, "notes": ["The onsets share the error of HSE06's gap. In our tests on 31 oxides and halides of Zn, Cd, Ga, In, Ge, Sn or Sb, HSE06's gap was nearly always narrower than the measured one, by 0.55 eV on average.", "The remaining notes are on the crystal's structure and ground state.", "The gap of a halide in r²SCAN+rVV10 is typically 25 to 35% too narrow, by our tests."], "caution": "Some of these results are doubtful; see the notes after them.", "structure": {"cell": {"a": 10.778}, "sites": [["Cs", "8c", 0.25, 0.25, 0.25], ["Sn", "4a", 0, 0, 0], ["Br", "24e", 0.2434, 0, 0]], "relaxed_in": "r²SCAN+rVV10", "starting_structure": "a calculated one from the Materials Project"}, "values": {"refractive_index_at_long_wavelengths": 1.89, "electronic_permittivity": 3.58, "refractive_index_at_589_nm": 1.96, "abbe_number": null, "onset_of_direct_absorption_at_1_per_μm_eV": 2.77, "onset_above_band_gap_eV": 0.41, "onset_of_direct_absorption_at_10_per_μm_eV": 3.68, "direct_absorption_at_589_nm_per_μm": 0, "efficiency_of_an_ideal_solar_cell_0.5_μm_thick_by_direct_absorption_percent": 6.3}, "ground_state": {"method": "r²SCAN+rVV10", "program": "dft", "energy_above_hull_meV_per_atom": 0, "magnetic_order": "none"}, "notes_on_the_results": {"notes": ["Every transition is moved up by 0.70 eV, which makes the least direct gap 2.36 eV, as in HSE06. That is also its band gap.", "The transition across r²SCAN+rVV10's least direct gap, at Γ, is forbidden or nearly so: its Kane energy 2|p|²/m is under 0.01 eV. The first transition at that point whose mean Kane energy is 1 eV or more lies 0.40 eV higher.", "Direct absorption that is under 1 per μm, but can still matter in a thick piece, begins at the least direct gap of 2.36 eV.", "Up to 9 eV, the mean ε₂, smoothed, has peaks of 1.1 at 3.8 eV and 4.1 at 6.6 eV.", "The index rises by 0.0787 from 656 to 486 nm, for an Abbe number of 12.3, which doesn't count, since the crystal absorbs at or near those wavelengths.", "Sunlight (AM1.5G) offers 8.0 mA/cm² above the band gap of 2.36 eV, of which a film 500 nm thick on a mirror, with no reflection at its front, absorbs 3.3. With only the radiative loss of a perfect absorber with that gap, a film's efficiency would be 6.3%.", "Spin–orbit coupling, which is left out, narrows the least direct gap by 0.11 eV, and may move the onsets by as much."]}, "run_times": {"this_property": ["HSE06 single point with band energies (9 atoms, 3×3×3 k-mesh, bands at 3 k-points): 15 s on 16 vCPUs (AMD EPYC).", "r²SCAN+rVV10 single point with independent-particle optics, 2 runs (9 atoms, 4×4×4 k-mesh): 11 s (1 k-point for the optics, 19 empty bands) and 62 s (54 empty bands) on 4 vCPUs (AMD EPYC).", "Together these used 8.9 vCPU-minutes."]}}